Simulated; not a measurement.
{"formula": "BaPt2Zn3", "space_group": "Cmcm", "property": "plasma frequency and Fermi velocity", "method": {"name": "r²SCAN", "program": "The DFT code and BoltzTraP2 26.3.1", "known_error": "In our tests on 28 metals, its plasma frequencies missed the measured ones by 13% in the median and were mostly too high, most of all in the magnets Fe and FeSn, at 1.7 and 2.6 times the measured."}, "notes": ["BoltzTraP2 interpolated the bands from 1015 irreducible k-points. The sums over the Fermi surface are at 300 K, without spin–orbit coupling. The plasma frequency is Drude's, unscreened. All electrons are taken to have one mean free path λ, which isn't calculated. Correlations that make electrons heavier are left out."], "values": {"plasma_frequency_eV": 3.23, "rms_fermi_velocity_1e5_m_per_s": 4.32, "resistivity_times_mean_free_path_1e-16_ohm_m2": 22.5, "lowest_plasma_frequency_eV": 2.69, "highest_plasma_frequency_eV": 3.49, "resistivity_times_mean_free_path_along_best_axis_1e-16_ohm_m2": 19.5, "resistivity_times_mean_free_path_along_worst_axis_1e-16_ohm_m2": 31.6}, "structure": {"cell": {"a": 10.441, "b": 8.095, "c": 5.624}, "sites": [["Ba", "4c", 0, 0.1635, 0.25], ["Pt", "8e", 0.2988, 0, 0], ["Zn", "4c", 0, 0.5758, 0.25], ["Zn", "8g", 0.1954, 0.7726, 0.25]], "relaxed_in": "r²SCAN", "starting_structure": "a calculated one from the Alexandria database"}, "ground_state": {"method": "r²SCAN", "program": "dft", "energy_above_hull_meV_per_atom": 0, "magnetic_order": "none"}, "notes_on_the_results": {"notes": ["The plasma frequency is 3.49 eV along b, 3.44 along a and 2.69 along c, with a root mean square of 3.23. On their own k-mesh, these sums have 0.42 states per eV and atom at the Fermi level.", "The resistivity times λ is 19.5 × 10⁻¹⁶ Ω m² along a, 19.9 along b and 31.6 along c, with a harmonic mean of 22.5."]}, "run_times": {"this_property": ["r²SCAN single point with band energies, 7 runs (12 atoms, 192 k-points): from 12 s (bands at 58 k-points) to 44 s (bands at 1,015 k-points) on 16 vCPUs (AMD EPYC), summing to 3.4 min.", "BoltzTraP2, band interpolation and Boltzmann transport, 4 runs (12 atoms, 5 bands): from 3 s (58 irreducible k-points) to 8 s (1,015 irreducible k-points) on 4 vCPUs (Intel Xeon), summing to 18 s.", "Together these used 56 vCPU-minutes."]}}